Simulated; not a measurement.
{"formula": "Na2BiScO4", "space_group": "P2/m", "property": "effective masses", "method": {"name": "r²SCAN without spin–orbit coupling or phonons, as the bare bands' conductivity masses, averaged over each edge's carriers at 300 K", "program": "The DFT code and BoltzTraP2 26.3.1", "known_error": "Without spin–orbit coupling, masses in compounds of Tl, Pb, Bi, Po or At can be far off, and in our tests on two lead chalcogenides were about four times the measured ones or more."}, "notes": ["A carrier's mass is the harmonic mean over directions.", "The distance to the next band is the least at one k-point, among the states within 0.1 eV of the edge.", "Spin–orbit coupling on its heavy atoms can change the masses markedly.", "Coordinates of k are in the reciprocal axes of the conventional cell.", "The remaining notes are on the crystal's structure and ground state.", "With spin–orbit coupling a gap in r²SCAN is usually too narrow, so it needn't be nearer the real one than the gap without."], "structure": {"cell": {"a": 5.861, "b": 3.317, "c": 5.823, "beta": 109.51}, "sites": [["Na", "1a", 0, 0, 0], ["Na", "1e", 0.5, 0.5, 0], ["Bi", "1f", 0, 0.5, 0.5], ["Sc", "1g", 0.5, 0, 0.5], ["O", "2m", 0.2716, 0, 0.7214], ["O", "2n", 0.2839, 0.5, 0.2908]], "relaxed_in": "r²SCAN", "starting_structure": "a calculated one from the Alexandria database"}, "values": {"electron_mass_mₑ": 1.7, "electron_masses_by_direction_mₑ": {"along b": 0.76, "at 11° from c": 2.8, "at 11° from the normal to the bc plane": 9.0}, "electron_density_of_states_mass_mₑ": 3.1, "effective_density_of_conduction_states_at_300_K_per_cm3": 1.4e+20, "conduction_bottom_at": "zone-boundary point k = (0, 0, 0.5)", "distance_to_the_next_conduction_band_eV": 0.75, "hole_mass_mₑ": 1.0, "hole_masses_by_direction_mₑ": {"along a": 0.41, "along b": 2.2, "normal to the ab plane": 16}, "hole_density_of_states_mass_mₑ": 2.6, "effective_density_of_valence_states_at_300_K_per_cm3": 1e+20, "valence_top_at": "zone-boundary point k = (0, 0.5, 0)", "distance_to_the_next_valence_band_eV": 1.65}, "ground_state": {"method": "r²SCAN", "program": "dft", "energy_above_hull_meV_per_atom": 95, "magnetic_order": "none"}, "notes_on_the_results": {"notes": ["The remaining notes are on the crystal's structure and ground state.", "Without spin–orbit coupling, a wide gap in r²SCAN of an oxide of Bi is typically within about 10% of the measured edge of absorption."]}, "run_times": {"this_property": ["r²SCAN single point with band energies (8 atoms, 80 k-points, bands at 144 k-points): 12 s on 4 vCPUs (Intel Xeon).", "r²SCAN single point with band energies, 4 runs (8 atoms, 80 k-points): from 7 s (bands at 300 k-points) to 9 s (bands at 320 k-points) on 16 vCPUs (Intel Xeon), summing to 33 s.", "BoltzTraP2, band interpolation and Boltzmann transport (8 atoms, 2 bands, 664 irreducible k-points): 7 s on 4 vCPUs (AMD EPYC).", "Together these used 10 vCPU-minutes."]}}